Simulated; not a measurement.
{"material": "amorphous SiO₂/largely crystalline HfO₂ with an oxide layer of 50% Dy and 50% La, at 3.6×10¹⁴ cations/cm²", "family": "thinner and thicker dipole layers between amorphous silica and largely crystalline hafnia", "design": {"dopant": "La", "codopant": "Dy", "share": 50, "cations": 4}, "added_cations_1e14_per_cm2": {"Dy": 1.81, "La": 1.81}, "method": "Learned potentials made this structure. NEP89 quenched the two films, and PET-MAD relaxed them, and then, with every mass set to 25 u, melted the middle of the stack at 5000 K, held it at 3200 K for 4.5 ps, cooled it to 1400 K in 9 ps and then to 100 K, and relaxed it. r²SCAN in our DFT code at 500 eV (PAW, Γ point, dipole correction) then relaxed it for up to 12 steps, towards 0.12 eV/Å. Atoms tagged 0 stayed where the potentials put them, and those tagged 2 moved as one body. The undoped stacks' and crystalline oxides' values were calculated beforehand in our DFT code, with the same PAW files. A threshold shift is the vacuum step of a blank, which is the same stack with a layer of HfO₂, less this stack's. The learned potential is poor for open 4f shells, so it melted Y in place of Dy, and only the DFT relaxation tells the two apart. There Dy is trivalent, with its 4f electrons held in the core, so their levels are left out of the gap. The blank's layer has as many cations as this one. What HSE06 adds to the blank is taken from a blank with eight. No cell was tested for whether bonds still join the silica to the hafnia.", "check_against_measurements": "At this dose the method failed its check. With La, Al and Y, mean shifts from the blank were 0.165 V off, where predicting no shift gives 0.166, though the three came out in the measured order. From the stack with no layer, which wasn't the check's zero, they were 0.05 V off. The measured values were interpolated or scaled from other doses, and the other elements and quantities are unchecked at this one. Measured with Dy alone, in other stacks: about −0.25 V from a 1 nm cap, of which an unknown share reached the interface (Van Elshocht et al., Journal of Vacuum Science and Technology B 27, 209, 2009). Measured with La alone, in other stacks: −55 mV for each 10¹⁴/cm² (Suarez-Segovia et al., IEEE Electron Device Letters), and −0.35 V from a cap of unknown dose (Sato et al., VLSI Symposium 2008).", "limits": "There is no silicon channel, gate metal or fixed charge, and the layer was put at the interface by hand. The potentials have no explicit long-range electrostatics. PET-MAD's energies favour large dipoles more than r²SCAN's do, so it probably exaggerates differences between layers. The slab's free faces can set its gap. The melt's height is fixed by an assumed volume for each oxide, which the added thickness mostly repeats.", "note": "This is one small glass. Its step scatters from glass to glass by 0.6 to 1.2 V, depending on the layer, so only the mean of many is a prediction. A state's shares are as our DFT code divides it among the atoms, and another division would give other shares.", "caution": "Some of these results are doubtful; see the notes after them.", "zero_of_the_shifts": "The blank only adds HfO₂ to HfO₂, which should shift nothing, yet its vacuum step lies 0.21 ± 0.05 V from that of the stack with no layer, for an unknown cause. So the zero of these shifts is unsure by about that much, and those from the blank were mostly more negative than the measured ones.", "threshold_shift_of_all_cells_V": {"mean": -0.312, "standard_error": 0.072, "cells": 128, "mean_from_the_stack_with_no_layer": -0.099}, "r2SCAN": {"vacuum_step_hafnia_less_silica_eV": -1.692, "slab_gap_eV": 3.824, "highest_filled_state_shares": {"O": 0.95, "Si": 0.02, "Hf": 0.02, "Dy": 0.0, "La": 0.01}, "lowest_empty_state_shares": {"O": 0.4, "Si": 0.0, "Hf": 0.6, "Dy": 0.0, "La": 0.0}, "threshold_shift_V": -0.04, "largest_force_left_eV_per_angstrom": 0.107, "dopants": {"Dy": {"effective_coordination_number": 5.18, "oxygen_bond_angstrom": 2.273, "share_of_its_oxygens_on_Si": 0.64, "share_of_its_oxygens_on_Hf": 0.55}, "La": {"effective_coordination_number": 4.81, "oxygen_bond_angstrom": 2.364, "share_of_its_oxygens_on_Si": 0.45, "share_of_its_oxygens_on_Hf": 0.64}}, "Si_O_Si_bridges": 39, "oxygens_on_one_Si": 18, "O_O_bonds": 0}, "structure_from_the_learned_potentials": {"cell_angstrom": [10.5, 10.5, 28.0], "elements": "O O O O Si O O Si Si Si O O Si O O O O Si Si O O O O O Si Si O Si O O O O O Si Si Si O Si Si Si Si O O O O O O Si O O O O O O O O O O Si Si Si O O Si O O Si O O O Si O O O O O Hf O O Hf O O O O Hf O O O O O O O Hf O Hf O Hf O O Hf O O Hf Hf Hf Hf O Hf Hf O O Hf O O Hf O O O O O O Hf Hf O Hf O O O O O Hf Hf Hf O O Hf O Hf O O Hf O O O Dy O La La O O O O Dy O", "tags": "1011010000011000100100010110010101111111100011011001010111101110100100012111122221221221111122111222111211122112121221212111211212122222122112221111111111", "positions_angstrom": [[2.54, 7.366, 10.351], [8.428, 9.501, 7.388], [1.466, 2.801, 9.389], [2.32, 3.945, 14.31], [6.46, 1.243, 5.911], [8.756, 9.372, 12.108], [7.334, 5.438, 5.628], [0.918, 10.482, 6.426], [5.293, 10.36, 8.156], [8.407, 6.592, 6.087], [3.147, 2.494, 5.994], [8.084, 2.538, 16.884], [7.648, 9.529, 10.955], [2.041, 4.934, 5.965], [6.105, 4.55, 7.878], [6.341, 0.931, 7.504], [4.989, 10.332, 9.698], [0.314, 2.493, 8.238], [7.405, 8.448, 8.083], [1.794, 9.789, 10.202], [0.814, 1.424, 7.148], [8.409, 8.034, 5.256], [5.873, 8.886, 7.695], [3.691, 4.567, 10.16], [0.693, 5.272, 6.832], [4.997, 10.267, 11.294], [7.82, 9.05, 17.318], [3.574, 0.929, 6.04], [9.287, 2.164, 8.632], [5.669, 3.18, 10.027], [3.861, 0.274, 7.515], [2.499, 1.574, 13.427], [2.281, 0.068, 5.528], [0.576, 9.363, 9.22], [2.362, 8.714, 11.309], [2.98, 3.075, 13.107], [6.946, 3.095, 12.448], [1.238, 6.661, 9.611], [9.074, 1.198, 9.936], [9.246, 1.795, 16.022], [9.232, 6.071, 14.836], [7.872, 6.982, 7.579], [10.147, 10.115, 5.477], [5.003, 0.852, 5.242], [6.25, 9.382, 11.763], [0.124, 7.851, 9.657], [0.218, 3.897, 7.497], [5.722, 9.611, 15.243], [1.631, 8.532, 12.708], [9.927, 5.966, 6.061], [1.153, 6.205, 8.06], [5.263, 2.47, 16.147], [7.592, 0.254, 5.251], [7.716, 5.469, 14.811], [3.555, 4.084, 8.005], [7.631, 0.553, 10.3], [3.716, 9.485, 11.871], [4.492, 0.078, 14.808], [2.131, 4.02, 10.304], [6.264, 4.364, 6.246], [5.604, 2.802, 11.656], [9.908, 10.375, 9.545], [1.052, 5.248, 10.37], [4.898, 4.13, 8.919], [7.164, 10.11, 14.706], [6.743, 2.852, 5.797], [3.355, 4.049, 6.38], [9.67, 1.972, 11.177], [0.94, 9.397, 7.63], [4.732, 4.597, 5.691], [8.635, 9.6, 5.779], [7.615, 8.498, 9.696], [4.55, 9.536, 20.943], [8.926, 7.74, 19.193], [5.41, 9.721, 16.887], [5.227, 4.848, 15.265], [9.29, 5.962, 18.331], [7.318, 0.79, 22.703], [2.021, 9.534, 20.737], [0.778, 2.536, 22.325], [7.318, 7.792, 22.714], [0.167, 0.127, 13.941], [7.318, 4.285, 22.709], [4.875, 4.29, 22.751], [4.176, 0.939, 16.959], [4.875, 7.784, 22.754], [4.554, 2.538, 20.938], [0.67, 8.12, 17.957], [2.556, 10.138, 16.583], [9.56, 0.249, 16.368], [3.281, 4.512, 19.035], [9.889, 5.849, 16.354], [6.023, 2.537, 22.332], [9.797, 9.536, 20.946], [0.993, 4.492, 15.655], [5.834, 7.97, 19.222], [7.149, 2.544, 18.628], [4.876, 0.789, 22.754], [7.27, 6.045, 20.754], [6.022, 9.536, 22.335], [0.552, 4.965, 18.495], [9.224, 7.651, 14.531], [8.994, 9.574, 14.057], [0.773, 6.037, 22.328], [4.263, 4.134, 16.957], [2.144, 9.51, 18.466], [4.779, 6.219, 17.371], [3.435, 7.787, 21.223], [6.018, 6.038, 22.335], [2.458, 5.45, 16.608], [10.275, 5.048, 14.099], [8.682, 7.788, 21.236], [5.561, 8.033, 14.877], [7.268, 9.538, 20.75], [5.983, 6.092, 18.975], [4.552, 6.039, 20.935], [10.131, 4.29, 22.756], [8.483, 4.279, 19.144], [2.072, 7.79, 22.701], [8.334, 0.606, 19.078], [9.798, 6.04, 20.942], [2.203, 6.106, 18.515], [6.577, 9.709, 18.635], [3.245, 0.698, 18.957], [3.438, 4.288, 21.22], [0.559, 0.265, 18.709], [7.386, 6.181, 17.511], [2.025, 2.539, 20.737], [5.755, 1.118, 18.485], [2.072, 4.284, 22.694], [6.161, 6.453, 15.846], [3.44, 0.787, 21.22], [8.686, 4.289, 21.235], [10.132, 0.788, 22.754], [9.801, 2.54, 20.942], [0.777, 9.534, 22.327], [3.125, 7.807, 19.107], [8.689, 0.788, 21.232], [2.072, 0.785, 22.691], [0.112, 2.752, 16.203], [9.583, 9.518, 18.087], [2.022, 6.043, 20.741], [10.129, 7.785, 22.758], [7.274, 2.543, 20.748], [6.73, 3.25, 14.59], [8.69, 2.047, 14.517], [0.036, 2.333, 13.056], [1.224, 2.454, 18.566], [5.776, 3.997, 18.41], [5.07, 1.277, 11.792], [4.495, 3.488, 12.723], [2.033, 3.41, 11.809], [2.355, 10.056, 14.154], [2.862, 2.645, 16.981]]}, "structure_after_r2SCAN": {"cell_angstrom": [10.5, 10.5, 28.0], "elements": "O O O O Si O O Si Si Si O O Si O O O O Si Si O O O O O Si Si O Si O O O O O Si Si Si O Si Si Si Si O O O O O O Si O O O O O O O O O O Si Si Si O O Si O O Si O O O Si O O O O O Hf O O Hf O O O O Hf O O O O O O O Hf O Hf O Hf O O Hf O O Hf Hf Hf Hf O Hf Hf O O Hf O O Hf O O O O O O Hf Hf O Hf O O O O O Hf Hf Hf O O Hf O Hf O O Hf O O O Dy O La La O O O O Dy O", "tags": "1011010000011000100100010110010101111111100011011001010111101110100100012111122221221221111122111222111211122112121221212111211212122222122112221111111111", "positions_angstrom": [[2.585, 7.358, 10.296], [8.428, 9.501, 7.388], [1.49, 2.804, 9.374], [2.527, 3.888, 14.256], [6.46, 1.243, 5.911], [8.839, 9.322, 12.042], [7.334, 5.438, 5.628], [0.918, 10.482, 6.426], [5.293, 10.36, 8.156], [8.407, 6.592, 6.087], [3.147, 2.494, 5.994], [8.349, 2.462, 16.825], [7.685, 9.496, 10.939], [2.041, 4.934, 5.965], [6.105, 4.55, 7.878], [6.341, 0.931, 7.504], [4.984, 10.276, 9.693], [0.314, 2.493, 8.238], [7.405, 8.448, 8.083], [1.789, 9.762, 10.237], [0.814, 1.424, 7.148], [8.409, 8.034, 5.256], [5.873, 8.886, 7.695], [3.746, 4.6, 10.143], [0.693, 5.272, 6.832], [5.042, 10.217, 11.286], [8.061, 8.941, 17.213], [3.574, 0.929, 6.04], [9.287, 2.164, 8.632], [5.678, 3.132, 9.975], [3.861, 0.274, 7.515], [2.686, 1.517, 13.374], [2.281, 0.068, 5.528], [0.588, 9.344, 9.225], [2.4, 8.665, 11.298], [3.153, 3.019, 13.045], [7.093, 2.993, 12.327], [1.264, 6.646, 9.607], [9.082, 1.174, 9.917], [9.48, 1.738, 15.921], [9.452, 5.987, 14.706], [7.872, 6.982, 7.579], [10.147, 10.115, 5.477], [5.003, 0.852, 5.242], [6.293, 9.33, 11.756], [0.145, 7.83, 9.671], [0.218, 3.897, 7.497], [5.947, 9.522, 15.12], [1.71, 8.425, 12.707], [9.927, 5.966, 6.061], [1.153, 6.205, 8.06], [5.52, 2.381, 16.017], [7.592, 0.254, 5.251], [7.942, 5.373, 14.686], [3.555, 4.084, 8.005], [7.642, 0.518, 10.281], [3.745, 9.461, 11.87], [4.711, -0.017, 14.698], [2.194, 4.013, 10.275], [6.264, 4.364, 6.246], [5.718, 2.731, 11.585], [9.916, 10.357, 9.519], [1.112, 5.234, 10.384], [4.898, 4.13, 8.919], [7.39, 10.052, 14.62], [6.743, 2.852, 5.797], [3.355, 4.049, 6.38], [9.689, 1.931, 11.16], [0.94, 9.397, 7.63], [4.732, 4.597, 5.691], [8.635, 9.6, 5.779], [7.63, 8.462, 9.688], [4.788, 9.437, 20.83], [9.191, 7.64, 19.082], [5.644, 9.611, 16.768], [5.461, 4.778, 15.155], [9.504, 5.868, 18.206], [7.557, 0.691, 22.59], [2.259, 9.435, 20.624], [1.017, 2.437, 22.212], [7.556, 7.693, 22.601], [0.354, 0.076, 13.837], [7.556, 4.186, 22.596], [5.113, 4.191, 22.638], [4.427, 0.853, 16.829], [5.113, 7.685, 22.641], [4.792, 2.439, 20.825], [0.904, 8.065, 17.788], [2.784, 10.054, 16.473], [9.779, 0.183, 16.253], [3.507, 4.417, 18.923], [10.092, 5.784, 16.23], [6.262, 2.438, 22.218], [10.035, 9.437, 20.833], [1.206, 4.45, 15.58], [6.067, 7.883, 19.122], [7.362, 2.457, 18.529], [5.115, 0.69, 22.641], [7.508, 5.946, 20.64], [6.26, 9.437, 22.222], [0.785, 4.872, 18.322], [9.423, 7.571, 14.42], [9.206, 9.495, 13.966], [1.011, 5.938, 22.214], [4.506, 4.048, 16.826], [2.378, 9.426, 18.351], [5.021, 6.139, 17.264], [3.674, 7.687, 21.109], [6.256, 5.938, 22.222], [2.713, 5.369, 16.499], [10.512, 4.976, 13.981], [8.921, 7.689, 21.123], [5.811, 7.947, 14.74], [7.506, 9.439, 20.636], [6.209, 6.006, 18.864], [4.79, 5.94, 20.822], [10.369, 4.191, 22.643], [8.706, 4.192, 19.039], [2.31, 7.691, 22.588], [8.557, 0.501, 18.972], [10.037, 5.941, 20.828], [2.444, 6.016, 18.396], [6.814, 9.613, 18.51], [3.483, 0.599, 18.843], [3.676, 4.189, 21.106], [0.792, 0.182, 18.619], [7.614, 6.09, 17.398], [2.263, 2.44, 20.624], [5.984, 1.023, 18.354], [2.31, 4.184, 22.581], [6.396, 6.376, 15.728], [3.678, 0.688, 21.107], [8.924, 4.19, 21.121], [10.37, 0.689, 22.641], [10.039, 2.441, 20.829], [1.015, 9.435, 22.214], [3.35, 7.718, 18.998], [8.927, 0.689, 21.118], [2.31, 0.686, 22.578], [0.358, 2.671, 16.079], [9.826, 9.442, 17.954], [2.26, 5.944, 20.628], [10.368, 7.686, 22.645], [7.512, 2.443, 20.635], [6.942, 3.193, 14.452], [8.893, 2.009, 14.434], [0.229, 2.277, 12.96], [1.495, 2.365, 18.444], [5.997, 3.908, 18.298], [5.148, 1.226, 11.766], [4.655, 3.45, 12.663], [2.183, 3.354, 11.761], [2.524, 9.984, 14.089], [3.125, 2.546, 16.871]]}, "notes_on_the_results": {"known_limit": "Where our DFT code holds a lanthanide's 4f shell in the core, it uses pslibrary's PAW files with an added f projector. That projector was set by agreement with VASP, so a repeat in VASP isn't wholly independent. "}, "run_times": ["melt and quench of 2 cells with the learned potential PET-MAD, 64 runs (154 atoms): 1,974 to 5,751 s each on 4 vCPUs (AMD EPYC, Intel Xeon).", "r²SCAN relaxation in our DFT code, 128 runs (154 atoms): 101 to 719 s each on 16 vCPUs (AMD EPYC, Intel Xeon).", "HSE06 single point in our DFT code, 4 runs (154 atoms): 476 to 935 s each on 16 vCPUs (AMD EPYC, Intel Xeon)."]}